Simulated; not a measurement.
{"formula": "ScVF7", "space_group": "Cmcm", "property": "a calculation that gave no result", "of": {"calculation": "magnetocrystalline anisotropy", "settings": {"functional": "r2SCAN", "self-consistent": false}}, "method": {"name": "magnetocrystalline anisotropy, for the crystal as relaxed in r²SCAN+U (U = 1 eV on V)", "program": "dft"}, "notes": ["The remaining notes are on the crystal's structure and ground state.", "In our tests on five chlorides and bromides, the gap in r²SCAN with a U was up to 1.5 eV too narrow. We have tested no fluoride, whose gap may be several eV too narrow.", "r²SCAN+U can choose the wrong magnetic order, or give one to a crystal that really has none.", "A U can give moments to a compound with one d electron that really has none, as it does the metal SrVO₃, and VO₂, whose ions really pair."], "structure": {"cell": {"a": 5.653, "b": 15.289, "c": 5.296}, "sites": [["Sc", "4c", 0, 0.1009, 0.25], ["V", "4c", 0, 0.3652, 0.25], ["F", "4a", 0, 0, 0], ["F", "4c", 0, 0.2466, 0.25], ["F", "4c", 0, 0.4788, 0.25], ["F", "16h", 0.2359, 0.3624, 0.5007]], "relaxed_in": "r²SCAN+U (U = 1 eV on V)", "starting_structure": "a guess, made by putting other elements into another crystal's structure, and relaxing or resizing it with learned potentials"}, "ground_state": {"method": "r²SCAN+U", "program": "dft", "energy_above_hull_meV_per_atom": 0, "magnetic_order": "antiferromagnetic"}, "notes_on_the_results": {"notes": ["The anisotropy is not settled, since second variation couldn't be solved, and self-consistent runs alone aren't made for an order of so low a symmetry. The finest k-mesh has 18 points, with a smearing of 0.05 eV.", "The remaining notes are on the crystal's structure and ground state.", "The crystal's relaxation began in space group P2_1/m with 18 atoms in the primitive cell, and ended within 0.03 Å of the higher symmetry of space group Cmcm."]}, "run_times": {"this_calculation": ["r²SCAN single point with force-theorem magnetic anisotropy, stopped by an error (36 atoms, 18 k-points, spin-polarised): 48 s on 16 vCPUs (AMD EPYC).", "r²SCAN single point (36 atoms, 18 k-points, spin-polarised): 21 s on 16 vCPUs (AMD EPYC).", "pymatgen, Ewald sums of magnetic dipoles: 1 s on 4 vCPUs (AMD EPYC).", "Together these used 18 vCPU-minutes."]}}